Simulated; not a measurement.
{"formula": "PdV3O9", "space_group": "C2/c", "property": "altermagnetism and spin splitting", "method": {"name": "r²SCAN", "program": "dft", "known_error": "Its classing of a given order agreed with a second analysis for all 137 antiferromagnets in our tests, so it is as sure as the calculated order and structure."}, "notes": ["In the calculated order, spins are opposed in all of the Pd–Pd pairs at 5.77 Å and in none at 6.10 Å. The real crystal's pattern can be another.", "The remaining notes are on the crystal's structure and ground state.", "r²SCAN can choose the wrong magnetic order, or give one to a crystal that really has none."], "caution": "The crystal's structure or ground state is in some doubt; see the notes after the results.", "values": {"is_altermagnet": false, "largest_spin_moment_within_a_sphere_μB": 0.55, "best_other_order_less_best_altermagnet_meV_per_magnetic_atom": -3.2}, "structure": {"cell": {"a": 13.896, "b": 7.063, "c": 9.958, "beta": 125.1}, "sites": [["Pd", "4c", 0.25, 0.25, 0], ["V", "4e", 0, 0.4849, 0.25], ["V", "8f", 0.1191, 0.1125, 0.1762], ["O", "4a", 0, 0, 0], ["O", "8f", 0.0705, 0.34, 0.1895], ["O", "8f", 0.0981, 0.3818, 0.9106], ["O", "8f", 0.1572, 0.0107, 0.8387], ["O", "8f", 0.238, 0.1303, 0.1708]], "relaxed_in": "r²SCAN", "starting_structure": "a calculated one from the Alexandria database"}, "ground_state": {"method": "r²SCAN", "program": "dft", "energy_above_hull_meV_per_atom": 41, "magnetic_order": "antiferromagnetic"}, "notes_on_the_results": {"notes": ["It isn't an altermagnet, since a translation takes one spin's atoms to the other's, which makes the two spins' bands the same at every k-point. Of the orders that were searched, the best altermagnet lies 3.2 meV per Pd higher. That compares the best order of each sort on the structure and k-points of the search's rougher runs, and so leaves out what each gains by relaxing.", "The remaining notes are on the crystal's structure and ground state.", "Without a U, the gap in r²SCAN of a compound with moments on an open d shell can be several times too narrow."]}}